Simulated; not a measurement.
{"formula": "Cr2Zn2Al7", "space_group": "C2/m", "property": "magnetic ground state among collinear orders", "method": {"name": "r²SCAN", "program": "dft", "known_error": "On metals of V to Ni other than oxides and halides in our tests, it told rightly whether a magnet has a net moment or is an antiferromagnet in 82 of 96, made strong magnets' net moments 14% too large on average, and gave moments to 13 of 22 that have no magnetic order. Its competing phases and elements may have used any of our builds. Put on one zero, their energies agreed within 0.13 meV per atom in nine of ten, but about one magnetic run in fifty ended in another state."}, "notes": ["The moments are spins alone, and a site's is that within a sphere whose radius is about 0.4 of its atom's shortest bond.", "A label such as Al1 counts that element's sites, in the structure's order.", "r²SCAN puts the magnetic metals Cr, Fe and Co too low in energy beside many of their compounds, so one that has been made can seem unstable, most of all where that element is among its competing phases.", "Plain r²SCAN's moments in the antiferromagnetic metals that we tested were about right where the measured ones are large, but 1 to 2 μB too high where those are about 2 μB or less. Plain r²SCAN also gives moments, small or large, to many metals that have no magnetic order."], "caution": "Some of these results are doubtful; see the notes after them.", "values": {"magnetic_order": "antiferromagnetic", "kind_of_order_is_decided_in_this_method": true, "net_moment_μB_per_formula_unit": 0.0, "site_moments_μB": {"Cr": [2.17, -2.17], "Al1": [0.07, -0.07]}, "list_of_orders": [{"order": "the ground state's order (spins opposed in none of the Cr–Cr pairs at 2.99 Å, none at 4.06 Å and all at 4.74 Å)", "energy_meV_per_magnetic_atom": -15.9}, {"order": "parallel spins", "energy_meV_per_magnetic_atom": 0}, {"order": "spins opposed in none of the Cr–Cr pairs at 2.99 Å, none at 4.06 Å and half at 4.74 Å", "energy_meV_per_magnetic_atom": 5.0}, {"order": "spins opposed in all of the Cr–Cr pairs at 2.99 Å, none at 4.06 Å and all at 4.74 Å", "energy_meV_per_magnetic_atom": 44}]}, "structure": {"cell": {"a": 6.572, "b": 8.056, "c": 6.532, "beta": 107.51}, "sites": [["Cr", "4i", 0.3924, 0, 0.6732], ["Zn", "4g", 0, 0.284, 0], ["Al", "2c", 0, 0, 0.5], ["Al", "4i", 0.1947, 0, 0.9608], ["Al", "8j", 0.2011, 0.3037, 0.6685]], "relaxed_in": "r²SCAN", "starting_structure": "a calculated one from the Alexandria database"}, "ground_state": {"method": "r²SCAN", "program": "dft", "energy_above_hull_meV_per_atom": 66}, "notes_on_the_results": {"notes": ["By their coarse meshes of k-points, the list's energies can be several meV off.", "Spins are parallel out to 4.07 Å, and opposed in all of the Cr–Cr pairs at 4.72 Å and in none at 4.97 Å. The spins form alternating (010) layers, 4.0 Å apart.", "This is the lowest state found from 13 collinear starts. The list's distances and energies, per Cr, are from rougher runs with fewer k-points, on the structure relaxed from parallel spins. With the two compared states relaxed and with the full k-points, this state lies 18.4 meV per Cr below parallel spins. The list leaves out further states, from +54 up."]}}